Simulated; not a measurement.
{"material": "amorphous SiO₂/largely crystalline HfO₂ with an oxide layer of 50% Ge and 50% Sr, at 3.6×10¹⁴ cations/cm²", "family": "thinner and thicker dipole layers between amorphous silica and largely crystalline hafnia", "design": {"dopant": "Sr", "codopant": "Ge", "share": 50, "cations": 4}, "added_cations_1e14_per_cm2": {"Ge": 1.81, "Sr": 1.81}, "method": "Learned potentials made this structure. NEP89 quenched the two films, and PET-MAD relaxed them, and then, with every mass set to 25 u, melted the middle of the stack at 5000 K, held it at 3200 K for 4.5 ps, cooled it to 1400 K in 9 ps and then to 100 K, and relaxed it. r²SCAN at 500 eV (PAW, Γ point, dipole correction) then relaxed it for up to 12 steps, towards 0.12 eV/Å. Atoms tagged 0 stayed where the potentials put them, and those tagged 2 moved as one body. The undoped stacks' and crystalline oxides' values were calculated beforehand in the DFT code, with the same PAW files. A threshold shift is the vacuum step of a blank, which is the same stack with a layer of HfO₂, less this stack's. The blank's layer has as many cations as this one. What HSE06 adds to the blank is taken from a blank with eight. No cell was tested for whether bonds still join the silica to the hafnia.", "check_against_measurements": "At this dose the method failed its check. With La, Al and Y, mean shifts from the blank were 0.165 V off, where predicting no shift gives 0.166, though the three came out in the measured order. From the stack with no layer, which wasn't the check's zero, they were 0.05 V off. The measured values were interpolated or scaled from other doses, and the other elements and quantities are unchecked at this one. No measured shift was compared for Ge. Measured with Sr alone, in other stacks: the most negative of five caps of unknown dose (Kirsch et al., Applied Physics Letters, 2008), whose shifts were 0.25 to 0.6 V in size (Sivasubramani et al., VLSI Symposium 2007).", "limits": "There is no silicon channel, gate metal or fixed charge, and the layer was put at the interface by hand. The potentials have no explicit long-range electrostatics. PET-MAD's energies favour large dipoles more than r²SCAN's do, so it probably exaggerates differences between layers. The slab's free faces can set its gap. The melt's height is fixed by an assumed volume for each oxide, which the added thickness mostly repeats.", "note": "This is one small glass. Its step scatters from glass to glass by 0.6 to 1.2 V, depending on the layer, so only the mean of many is a prediction. A state's shares are as the DFT code divides it among the atoms, and another division would give other shares.", "zero_of_the_shifts": "The blank only adds HfO₂ to HfO₂, which should shift nothing, yet its vacuum step lies 0.21 ± 0.05 V from that of the stack with no layer, for an unknown cause. So the zero of these shifts is unsure by about that much, and those from the blank were mostly more negative than the measured ones.", "threshold_shift_of_all_cells_V": {"mean": -0.44, "standard_error": 0.072, "cells": 128, "mean_from_the_stack_with_no_layer": -0.226}, "r2SCAN": {"vacuum_step_hafnia_less_silica_eV": -1.049, "slab_gap_eV": 4.018, "highest_filled_state_shares": {"O": 0.93, "Si": 0.0, "Hf": 0.05, "Sr": 0.03, "Ge": 0.0}, "lowest_empty_state_shares": {"O": 0.42, "Si": 0.01, "Hf": 0.57, "Sr": 0.0, "Ge": 0.0}, "threshold_shift_V": 0.372, "largest_force_left_eV_per_angstrom": 0.053, "dopants": {"Ge": {"effective_coordination_number": 3.96, "oxygen_bond_angstrom": 1.742, "share_of_its_oxygens_on_Si": 0.75, "share_of_its_oxygens_on_Hf": 0.25}, "Sr": {"effective_coordination_number": 4.4, "oxygen_bond_angstrom": 2.517, "share_of_its_oxygens_on_Si": 0.38, "share_of_its_oxygens_on_Hf": 0.62}}, "Si_O_Si_bridges": 43, "oxygens_on_one_Si": 10, "O_O_bonds": 0}, "structure_from_the_learned_potentials": {"cell_angstrom": [10.5, 10.5, 28.0], "elements": "O Si O Si O O O O O O Si O Si O O O O Si O Si O O O Si O O Si O O O O Si Si Si O O Si O Si O O O O O O O Si Si Si O Si O Si Si O Si O O O O Si O Si Si O O O O O O Si O O Hf O O O O O O O Hf O O Hf O O Hf Hf Hf Hf O O O O O Hf O O O O O Hf O Hf Hf Hf O Hf O Hf Hf O O O Hf O Hf Hf O O O O Hf O O O O O O Hf O O Hf O O Hf O O Hf Hf O O O O O Sr Ge Ge O O O Sr O", "tags": "1000110001011011010110111001100111110001110011100010011110000100000001001121121222111222111222112121122121211221121121122122122221122211211222111111111111", "positions_angstrom": [[1.448, 0.487, 10.433], [8.499, 0.38, 6.639], [6.005, 5.307, 8.232], [9.253, 5.872, 7.174], [3.077, 8.664, 9.961], [6.683, 3.978, 10.406], [2.183, 1.842, 8.42], [8.112, 10.235, 8.082], [0.698, 2.908, 6.5], [5.879, 9.343, 9.885], [9.8, 2.844, 7.347], [4.582, 9.384, 14.835], [1.012, 1.779, 9.543], [5.594, 0.103, 7.613], [2.918, 3.7, 12.138], [8.831, 8.771, 10.201], [1.512, 9.627, 8.089], [4.29, 9.527, 13.287], [10.091, 1.973, 8.683], [8.798, 7.131, 10.045], [4.142, 4.221, 9.775], [7.318, 10.379, 5.627], [7.379, 0.717, 10.067], [3.515, 4.918, 11.168], [5.06, 0.195, 12.332], [7.854, 5.862, 6.342], [1.434, 7.113, 6.325], [8.869, 8.351, 15.09], [0.82, 8.374, 11.17], [1.994, 0.681, 6.06], [9.397, 4.352, 7.713], [10.33, 8.377, 14.319], [10.234, 0.808, 12.968], [1.38, 3.13, 12.157], [2.746, 9.575, 12.744], [5.141, 8.326, 12.435], [5.011, 2.874, 6.424], [5.503, 6.865, 6.124], [4.252, 7.87, 6.132], [7.426, 9.624, 12.102], [10.406, 9.843, 13.569], [0.974, 3.018, 10.587], [9.069, 6.907, 8.438], [4.816, 9.271, 5.416], [9.972, 6.325, 10.854], [2.169, 5.996, 11.351], [6.56, 5.328, 11.416], [2.5, 8.381, 8.48], [2.096, 2.129, 6.816], [8.59, 2.023, 6.617], [5.908, 9.486, 11.534], [5.71, 4.23, 5.843], [5.738, 3.947, 9.108], [0.751, 6.85, 11.728], [7.088, 5.0, 12.865], [8.387, 10.18, 10.908], [0.225, 7.136, 13.276], [1.685, 7.072, 7.944], [0.053, 6.23, 6.206], [9.991, 10.393, 6.333], [1.025, 9.971, 6.559], [4.912, 5.633, 11.671], [6.66, 10.376, 8.795], [6.28, 5.552, 6.63], [3.852, 8.416, 7.599], [5.303, 1.534, 5.542], [3.381, 3.003, 6.39], [5.571, 2.79, 7.969], [1.128, 8.597, 5.73], [9.253, 1.804, 13.826], [5.718, 0.02, 5.99], [2.946, 6.941, 5.639], [3.139, 2.85, 16.915], [8.203, 9.226, 16.831], [6.559, 9.132, 20.764], [6.632, 5.445, 16.915], [0.641, 3.105, 15.598], [6.556, 3.886, 20.765], [1.146, 1.645, 12.841], [8.309, 3.56, 22.576], [8.308, 8.811, 22.577], [4.806, 5.0, 21.059], [0.956, 8.38, 15.447], [1.346, 10.459, 18.926], [10.069, 1.096, 18.494], [10.057, 9.134, 20.761], [1.315, 1.117, 22.524], [8.307, 10.249, 21.051], [1.465, 4.016, 17.172], [3.128, 1.456, 18.414], [8.186, 4.141, 17.107], [10.06, 1.159, 20.57], [4.809, 1.117, 22.523], [3.055, 3.887, 20.766], [8.266, 5.276, 18.939], [10.061, 10.258, 16.952], [4.809, 10.248, 21.052], [3.066, 0.117, 16.913], [1.306, 3.558, 22.584], [6.557, 2.844, 16.798], [6.638, 0.085, 16.792], [6.558, 6.41, 20.574], [3.057, 7.664, 22.155], [8.52, 7.752, 18.179], [3.057, 2.411, 22.151], [4.797, 4.06, 17.024], [10.058, 2.413, 22.152], [3.014, 5.364, 16.952], [1.52, 9.275, 17.093], [1.303, 8.811, 22.578], [1.308, 4.998, 21.058], [10.094, 6.453, 18.524], [3.194, 8.083, 16.937], [3.06, 1.164, 20.564], [8.262, 10.486, 18.894], [3.127, 6.693, 18.434], [4.803, 3.558, 22.579], [6.546, 6.75, 18.428], [4.809, 9.315, 17.05], [10.061, 3.883, 20.765], [8.301, 1.121, 22.521], [1.348, 5.241, 18.961], [1.314, 6.37, 22.528], [1.306, 10.25, 21.05], [4.886, 2.532, 18.648], [3.062, 6.414, 20.571], [3.056, 9.138, 20.769], [10.057, 6.409, 20.574], [8.31, 6.369, 22.529], [8.522, 4.028, 15.082], [6.59, 1.412, 18.349], [6.556, 1.16, 20.565], [4.809, 8.807, 22.577], [6.559, 7.661, 22.156], [8.595, 2.48, 18.212], [6.443, 8.047, 16.692], [10.058, 7.666, 22.153], [4.842, 5.34, 18.834], [1.148, 7.738, 18.382], [6.556, 2.412, 22.149], [8.31, 4.999, 21.056], [4.808, 6.367, 22.533], [9.548, 0.613, 11.499], [5.022, 4.366, 15.103], [4.88, 7.878, 18.676], [10.086, 5.109, 17.049], [6.019, 6.508, 14.535], [2.084, 9.528, 11.122], [9.969, 3.367, 14.377], [1.141, 2.455, 18.424], [0.31, 4.074, 12.973], [4.865, 0.03, 18.794], [6.499, 2.896, 14.06], [7.368, 6.54, 10.621]]}, "structure_after_r2SCAN": {"cell_angstrom": [10.5, 10.5, 28.0], "elements": "O Si O Si O O O O O O Si O Si O O O O Si O Si O O O Si O O Si O O O O Si Si Si O O Si O Si O O O O O O O Si Si Si O Si O Si Si O Si O O O O Si O Si Si O O O O O O Si O O Hf O O O O O O O Hf O O Hf O O Hf Hf Hf Hf O O O O O Hf O O O O O Hf O Hf Hf Hf O Hf O Hf Hf O O O Hf O Hf Hf O O O O Hf O O O O O O Hf O O Hf O O Hf O O Hf Hf O O O O O Sr Ge Ge O O O Sr O", "tags": "1000110001011011010110111001100111110001110011100010011110000100000001001121121222111222111222112121122121211221121121122122122221122211211222111111111111", "positions_angstrom": [[1.409, 0.464, 10.418], [8.499, 0.38, 6.639], [6.005, 5.307, 8.232], [9.253, 5.872, 7.174], [3.153, 8.719, 9.922], [6.734, 3.978, 10.364], [2.183, 1.842, 8.42], [8.112, 10.235, 8.082], [0.698, 2.908, 6.5], [5.964, 9.247, 9.805], [9.8, 2.844, 7.347], [4.807, 9.501, 14.676], [1.014, 1.769, 9.529], [5.594, 0.103, 7.613], [3.052, 3.688, 12.088], [8.909, 8.798, 10.19], [1.512, 9.627, 8.089], [4.368, 9.538, 13.164], [10.091, 1.973, 8.683], [8.85, 7.157, 10.034], [4.172, 4.21, 9.738], [7.318, 10.379, 5.627], [7.349, 0.718, 10.066], [3.601, 4.921, 11.127], [5.074, 0.155, 12.121], [7.854, 5.862, 6.342], [1.434, 7.113, 6.325], [9.178, 8.374, 14.975], [0.912, 8.317, 11.01], [1.994, 0.681, 6.06], [9.397, 4.352, 7.713], [10.595, 8.4, 14.165], [10.35, 0.822, 12.859], [1.523, 3.127, 12.082], [2.802, 9.553, 12.698], [5.193, 8.289, 12.358], [5.011, 2.874, 6.424], [5.503, 6.865, 6.124], [4.252, 7.87, 6.132], [7.459, 9.6, 12.059], [10.569, 9.817, 13.323], [1.058, 3.034, 10.535], [9.069, 6.907, 8.438], [4.816, 9.271, 5.416], [10.017, 6.312, 10.814], [2.258, 5.964, 11.244], [6.645, 5.342, 11.344], [2.5, 8.381, 8.48], [2.096, 2.129, 6.816], [8.59, 2.023, 6.617], [5.961, 9.424, 11.439], [5.71, 4.23, 5.843], [5.738, 3.947, 9.108], [0.848, 6.814, 11.617], [7.255, 5.036, 12.757], [8.416, 10.199, 10.879], [0.428, 7.114, 13.177], [1.685, 7.072, 7.944], [0.053, 6.23, 6.206], [9.991, 10.393, 6.333], [1.025, 9.971, 6.559], [5.004, 5.627, 11.61], [6.66, 10.376, 8.795], [6.28, 5.552, 6.63], [3.852, 8.416, 7.599], [5.303, 1.534, 5.542], [3.381, 3.003, 6.39], [5.571, 2.79, 7.969], [1.128, 8.597, 5.73], [9.429, 1.794, 13.799], [5.718, 0.02, 5.99], [2.946, 6.941, 5.639], [3.463, 2.944, 16.681], [8.54, 9.349, 16.664], [6.931, 9.225, 20.506], [6.969, 5.553, 16.681], [0.864, 3.029, 15.512], [6.929, 3.978, 20.507], [1.269, 1.647, 12.752], [8.682, 3.652, 22.318], [8.681, 8.904, 22.319], [5.179, 5.093, 20.801], [1.302, 8.482, 15.198], [1.702, 10.561, 18.667], [10.437, 1.215, 18.235], [10.43, 9.226, 20.503], [1.688, 1.21, 22.266], [8.68, 10.341, 20.793], [1.795, 4.105, 16.951], [3.467, 1.553, 18.177], [8.515, 4.25, 16.907], [10.433, 1.252, 20.312], [5.182, 1.21, 22.265], [3.427, 3.979, 20.508], [8.629, 5.372, 18.692], [10.414, 10.367, 16.7], [5.181, 10.34, 20.794], [3.408, 0.221, 16.681], [1.678, 3.65, 22.326], [6.896, 2.951, 16.584], [6.978, 0.202, 16.549], [6.93, 6.502, 20.316], [3.43, 7.756, 21.898], [8.859, 7.849, 17.984], [3.429, 2.503, 21.893], [5.121, 4.152, 16.818], [10.43, 2.506, 21.894], [3.343, 5.46, 16.707], [1.866, 9.379, 16.846], [1.676, 8.903, 22.32], [1.68, 5.091, 20.8], [10.442, 6.559, 18.274], [3.533, 8.178, 16.706], [3.432, 1.256, 20.306], [8.629, 10.574, 18.626], [3.46, 6.787, 18.187], [5.176, 3.65, 22.322], [6.887, 6.858, 18.194], [5.146, 9.415, 16.836], [10.433, 3.975, 20.507], [8.673, 1.213, 22.263], [1.7, 5.34, 18.704], [1.686, 6.463, 22.27], [1.679, 10.342, 20.792], [5.226, 2.622, 18.412], [3.435, 6.506, 20.313], [3.428, 9.231, 20.511], [10.43, 6.502, 20.316], [8.682, 6.462, 22.271], [8.789, 4.125, 14.895], [6.938, 1.514, 18.109], [6.928, 1.253, 20.307], [5.181, 8.9, 22.319], [6.931, 7.754, 21.898], [8.942, 2.574, 17.982], [6.785, 8.163, 16.486], [10.43, 7.758, 21.895], [5.192, 5.437, 18.593], [1.484, 7.84, 18.122], [6.928, 2.505, 21.891], [8.682, 5.092, 20.798], [5.18, 6.46, 22.275], [9.534, 0.7, 11.447], [5.312, 4.441, 14.908], [5.216, 7.968, 18.448], [10.432, 5.215, 16.795], [6.296, 6.591, 14.388], [2.124, 9.529, 11.084], [10.206, 3.351, 14.295], [1.503, 2.57, 18.235], [0.494, 4.096, 12.903], [5.224, 0.127, 18.56], [6.779, 2.93, 13.931], [7.405, 6.589, 10.574]]}, "run_times": ["melt and quench of 2 cells with the learned potential PET-MAD, 64 runs (154 atoms): 1,842 to 5,367 s each on 4 vCPUs (AMD EPYC, Intel Xeon).", "r²SCAN relaxation, 128 runs (154 atoms): 109 to 813 s each on 16 vCPUs (AMD EPYC, Intel Xeon).", "HSE06 single point, 4 runs (154 atoms): 447 to 645 s each on 16 vCPUs (AMD EPYC)."]}